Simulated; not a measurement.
{"formula": "Ni4Cu5", "space_group": "I4/mmm", "property": "electric field gradients and quadrupole couplings", "method": {"name": "r²SCAN", "program": "our DFT code", "known_error": "In our tests on 74 crystals, none a known magnet or with a U, 83 quadrupole couplings lay typically 10% from the measured ones, but small ones can be far off, and in four salts with nearly degenerate d orbitals Fe's Mössbauer splittings were mostly 1.6 to 3 times too large."}, "notes": ["The gradients are for atoms at rest. Vzz is the tensor's principal value of largest size. A coupling is the size of eQVzz/h, for the isotope's tabulated quadrupole moment Q (Stone, IAEA, INDC(NDS)-0833, 2021). A site's number counts its element's sites in the structure's order.", "The gradient at Ni is less sure than the known error says. In our repeats of gradients over 0.3 × 10²¹ V/m² that passed our other checks, our DFT code's and VASP's sizes differed by over a quarter at 17 of 48 sites of Ni and 12 of 44 of Ir, against 4% of all others."], "caution": "Some of these results are doubtful; see the notes after them.", "values": {"sites": {"Ni": {"Vzz_1e21_V_per_m2": -0.61, "asymmetry": 0.16, "isotope": "61Ni", "quadrupole_coupling_size_MHz": 2.39, "highest_NQR_line_MHz": 1.2}, "Cu1": {"Vzz_1e21_V_per_m2": 0.4, "asymmetry": 0.29, "Vzz_axis": "along c", "isotope": "63Cu", "quadrupole_coupling_size_MHz": 2.15, "highest_NQR_line_MHz": 1.09}, "Cu2": {"Vzz_1e21_V_per_m2": 0.5, "asymmetry": 0.2, "Vzz_axis": "at right angles to c", "isotope": "63Cu", "quadrupole_coupling_size_MHz": 2.64, "highest_NQR_line_MHz": 1.33}}}, "structure": {"cell": {"a": 7.461, "c": 3.551}, "sites": [["Ni", "8i", 0.3397, 0, 0], ["Cu", "2a", 0, 0, 0], ["Cu", "8h", 0.3325, 0.3325, 0]], "relaxed_in": "r²SCAN", "starting_structure": "a calculated one from the Alexandria database"}, "ground_state": {"method": "r²SCAN", "program": "our DFT code", "energy_above_hull_meV_per_atom": 44, "magnetic_order": "antiferromagnetic"}, "notes_on_the_results": {"notes": ["By Löwdin's projections, Cu1's d orbitals hold 9.78 electrons, and dxy + dx²−y² − (dxz + dyz)/2 − dz² is −0.01, with z along the axis of Vzz; Cu2's d orbitals hold 9.77 electrons, and dxy + dx²−y² − (dxz + dyz)/2 − dz² is −0.01, with z along the axis of Vzz. These counts move charge from anions to cations, so they compare only between sites with like neighbours, and to about 0.03 electron. A positive imbalance makes Vzz more positive, but uneven p orbitals, which aren't counted, often outweigh it.", "At Ni, a coarser mesh of k-points may change the gradient by up to a quarter, or by 0.04 × 10²¹ V/m² where it is small.", "The gradients are those of the magnetic state, whose order, uneven filling of the orbitals or slight distortion can give a site a gradient or an asymmetry that the structure's symmetry forbids. Where it makes a site's atoms differ, the largest is given. Vzz runs from +0.20 to +0.50 at Cu2. An NQR line leaves out the hyperfine field of that order, which would split it.", "The remaining notes are on the crystal's structure and ground state.", "DFT often gives a metal weak moments that the real one lacks, so this one's may not be real.", "In its magnetic order, a distortion strains the crystal by up to 0.3%, which is averaged out in the structure that is given."]}, "run_times": {"this_property": ["Our DFT code, r²SCAN single point with electric field gradients, 2 runs (18 atoms, spin-polarised): 1.8 min (450 k-points) and 3.1 min (960 k-points) on 16 vCPUs (AMD EPYC).", "Our DFT code, r²SCAN single point (18 atoms, 648 k-points, spin-polarised): 2.4 min on 16 vCPUs (AMD EPYC).", "Together these used 1.9 vCPU-hours."]}}